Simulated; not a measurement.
{"formula": "CoRh", "space_group": "P4/mmm", "property": "magnetic ground state among collinear orders", "method": {"name": "r²SCAN", "program": "dft", "known_error": "On metals of V to Ni other than oxides and halides in our tests, it told rightly whether a magnet has a net moment or is an antiferromagnet in 82 of 96, made strong magnets' net moments 14% too large on average, and gave moments to 13 of 22 that have no magnetic order. Its competing phases and elements may have used any of our builds. Put on one zero, their energies agreed within 0.13 meV per atom in nine of ten, but about one magnetic run in fifty ended in another state."}, "notes": ["The moments are spins alone, and a site's is that within a sphere whose radius is about 0.4 of its atom's shortest bond.", "Moments that are too large can reverse the polarisation's sign, as they do in iron.", "r²SCAN puts the magnetic metals Cr, Fe and Co too low in energy beside many of their compounds, so one that has been made can seem unstable, most of all where that element is among its competing phases.", "In our tests r²SCAN made most magnetic metals' net moments too large, a few by over half. A weak moment can be several times too large, and even a large one may not be real."], "caution": "Some of these results are doubtful; see the notes after them.", "values": {"magnetic_order": "ferromagnetic", "kind_of_order_is_decided_in_this_method": true, "net_moment_μB_per_formula_unit": 3.03, "magnetisation_T": 1.39, "site_moments_μB": {"Co": 2.25, "Rh": 0.92}, "spin_polarisation_at_fermi_level_percent": -54, "list_of_orders": [{"order": "parallel spins", "energy_meV_per_magnetic_atom": 0}, {"order": "spins opposed in none of the Co–Co pairs at 2.67 Å and all at 3.57 Å (no moment on Rh)", "energy_meV_per_magnetic_atom": 100}, {"order": "spins opposed in half of the Co–Co pairs at 2.67 Å and none at 3.57 Å (no moment on Rh)", "energy_meV_per_magnetic_atom": 123}]}, "structure": {"cell": {"a": 2.675, "c": 3.561}, "sites": [["Co", "1a", 0, 0, 0], ["Rh", "1d", 0.5, 0.5, 0.5]], "relaxed_in": "r²SCAN", "starting_structure": "a calculated one from the Alexandria database"}, "ground_state": {"method": "r²SCAN", "program": "dft", "energy_above_hull_meV_per_atom": 48}, "notes_on_the_results": {"notes": ["By their coarse meshes of k-points, the list's energies can be several meV off.", "The polarisation is averaged over about 0.1 eV, and is negative since it favours the minority spin.", "Another structure of this formula, one built by analogy with a form of FeRh, in space group Pm-3m, lies 27 meV per atom below the crystal.", "This is the lowest state found from 11 collinear starts. The list's distances and energies, per Co, are from rougher runs with fewer k-points, on the structure relaxed from parallel spins. With the two compared states relaxed and with the full k-points, the best other state lies 87 meV per Co higher. The list leaves out further states, from +181 up.", "The ground state leaves out spin–orbit coupling, which is strong on Rh, and can change or remove the moments, and with them the order and any gap."]}}